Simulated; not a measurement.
{"formula": "Dy2O2(CN2)", "space_group": "P-3m1", "property": "orbital make-up of the electronic states", "method": {"name": "r²SCAN, with Löwdin's projections of the states", "program": "our DFT code", "known_error": "In our tests on 61 crystals, our DFT code and VASP agreed within 0.05 eV on a centre and 1 point on a share nine times in ten, but another choice of orbitals often changes a share by 10 to 60% of itself, and typically moves a centre by 0.1 eV, or by 0.3 for an early metal's d and 0.7 for a metal's p."}, "notes": ["Our DFT code projects the states on free atoms' orbitals, made orthogonal by Löwdin's method, and our own script averages over energy, so counts and shares are approximate.", "A shell's centre is the mean energy of the middle 80% of its filled states, over all its element's atoms, and its marks are the means around their 10% and 90% points. Its count includes its share of the bonds, so a formally empty shell has one too.", "What a shell has below the lowest energy that is counted, as in the 2s bands of N, O and F, is left out, so its count can be short.", "Energies are from the valence-band top, and states are counted down to −12 eV. A shell may have gaps between its marks, so its centre is a mean and needn't be a level. Weight in a distant band can pull a mark far out, and the centre too.", "The shares of the highest filled and the lowest empty state are means over any states that are degenerate with them. Those within 0.3 eV can differ, since a flatter band nearby can outweigh that state.", "The d shell of Dy is wide enough to take in part of the neighbours' states, so its weight in the filled states can be too high.", "The remaining notes are on the crystal's structure and ground state.", "Dy is calculated as trivalent, with its 4f electrons held in the core, so their moment and levels are left out. Its PAW file is pslibrary's, regenerated with an added f projector that was set by agreement with VASP.", "The gap in r²SCAN is usually too narrow, but the 4f levels that are left out, above all Pr's and Tb's, can really lie inside a wide gap, and make the real one narrower still."], "caution": "Some of these results are doubtful; see the notes after them.", "structure": {"cell": {"a": 3.705, "c": 8.156}, "sites": [["Dy", "2d", "1/3", "2/3", 0.3229], ["C", "1a", 0, 0, 0], ["O", "2d", "1/3", "2/3", 0.6026], ["N", "2c", 0, 0, 0.1504]], "relaxed_in": "r²SCAN", "starting_structure": "a calculated one from the Materials Project"}, "values": {"filled_shells": {"Dy 5d": {"electrons_per_atom": 1.2, "centre_eV": -2.91, "lower_mark_eV": -5.3, "upper_mark_eV": -1.1}, "C 2p": {"electrons_per_atom": 1.9, "centre_eV": -4.55, "lower_mark_eV": -5.1, "upper_mark_eV": -3.7}, "O 2p": {"electrons_per_atom": 4.9, "centre_eV": -2.13, "lower_mark_eV": -3.3, "upper_mark_eV": -0.9}, "N 2p": {"electrons_per_atom": 3.9, "centre_eV": -2.93, "lower_mark_eV": -5.6, "upper_mark_eV": -0.3}}, "shares_within_0.3_eV_of_the_valence_band_top_percent": {"N 2p": 75, "O 2p": 20, "Dy 5d": 3, "the rest": 2}, "shares_within_0.3_eV_of_the_conduction_band_bottom_percent": {"Dy 5d": 33, "O 2p": 4, "N 2p": 1, "the rest": 63}, "shares_of_the_highest_filled_state_percent": {"N 2p": 82, "O 2p": 15, "Dy 5d": 1, "the rest": 2}, "shares_of_the_lowest_empty_state_percent": {"Dy 5d": 25, "O 2p": 5, "the rest": 70}}, "ground_state": {"method": "r²SCAN", "program": "our DFT code", "energy_above_hull_meV_per_atom": 0, "magnetic_order_without_4f_moments": "none"}, "notes_on_the_results": {"notes": ["The rest of the states lies in shells that aren't named, such as most elements' outer s, or in no orbital, as between the atoms. At the conduction-band bottom it is so large that the named shells are a poor description. Most metals' empty p shells aren't projected on, so their neighbours' counts and shares take in part of that weight."]}, "run_times": {"this_property": ["Our DFT code, r²SCAN single point with density of states (7 atoms, 192 k-points, 2,023-point k-mesh for the density of states): 21 s on 4 vCPUs (AMD EPYC)."]}}